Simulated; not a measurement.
{"formula": "YBiO3", "space_group": "C2/c", "property": "band gap under pressure", "method": {"name": "r²SCAN, from cells of slightly less and more volume with the shape and atoms relaxed, at 0 K", "program": "dft", "known_error": "In our tests of r²SCAN on nine mostly stiff crystals without moments, the gap's dE/d ln V was on average 1.0 eV from the measured one and its dE/dP 7 meV per GPa, though a soft crystal's error per GPa can be many times that."}, "notes": ["The slopes leave out spin–orbit coupling, which can change them.", "The remaining notes are on the crystal's structure and ground state.", "With spin–orbit coupling a gap in r²SCAN is usually too narrow, so it needn't be nearer the real one than the gap without."], "caution": "The crystal's structure or ground state is in some doubt; see the notes after the results.", "values": {"gap_slope_with_pressure_meV_per_GPa": -24.9, "gap_slope_with_log_volume_eV": 1.62, "least_direct_gap_slope_with_log_volume_eV": 1.6, "hydrostatic_bulk_modulus_GPa": 65.1}, "structure": {"cell": {"a": 10.43, "b": 6.217, "c": 10.649, "beta": 108.51}, "sites": [["Y", "4c", 0.25, 0.25, 0], ["Y", "4e", 0, 0.2505, 0.25], ["Bi", "8f", 0.1363, 0.1623, 0.6357], ["O", "8f", 0.0765, 0.1672, 0.0787], ["O", "8f", 0.1492, 0.0371, 0.8253], ["O", "8f", 0.1709, 0.4577, 0.367]], "relaxed_in": "r²SCAN", "starting_structure": "a guess, made by putting other elements into another crystal's structure, and relaxing or resizing it with learned potentials"}, "ground_state": {"method": "r²SCAN", "program": "dft", "energy_above_hull_meV_per_atom": 51, "band_gap_eV": 3.52, "band_gap_with_spin_orbit_eV": 3.31, "magnetic_order": "none"}, "notes_on_the_results": {"notes": ["With 2% less and more volume (steps of 0.02 in ln V), and the shape and atoms relaxed, the pressure changes by +1.33 and −1.27 GPa, which is a bulk modulus of 65.1 GPa. Each 1% of volume changes a by 0.33%, b by 0.55% and c by 0.18%, and the angles too.", "The r²SCAN gap changes by −29 meV when squeezed and by +36 meV when stretched, so dE/d ln V is 1.62 eV and dE/dP is −24.9 meV per GPa.", "The least direct gap changes by −30 meV when squeezed and by +34 meV when stretched, so its dE/d ln V is 1.60 eV and its dE/dP is −24.6 meV per GPa.", "The remaining notes are on the crystal's structure and ground state.", "Only estimates put some other structures of this formula higher, so one may still be lower. They rest on stored DFT results in the DFT code's r²SCAN+D4, shifted by a fit to the scale of the DFT code's r²SCAN. Only the shift depends on structures that a learned potential relaxed.", "Without spin–orbit coupling, a wide gap in r²SCAN of an oxide of Bi is typically within about 10% of the measured edge of absorption."]}, "run_times": {"this_property": ["r²SCAN relaxation in a fixed cell, 7 runs (20 atoms, 108 k-points): from 13 s (3 steps) to 34 s (5 steps) on 16 vCPUs (AMD EPYC), summing to 2.6 min.", "r²SCAN single point with band energies, 3 runs (20 atoms, bands at 42 k-points): from 9 s (36 k-points) to 11 s (30 k-points) on 16 vCPUs (AMD EPYC), summing to 29 s.", "Together these used 50 vCPU-minutes."]}}